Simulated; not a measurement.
{"formula": "HgCd3O4", "space_group": "Pmn2_1", "property": "electric field gradients and quadrupole couplings", "method": {"name": "r²SCAN", "program": "dft", "known_error": "These runs use's own PAW data, which differ from the ground state's."}, "notes": ["The gradients are for atoms at rest. Vzz is the tensor's principal value of largest size. A coupling is the size of eQVzz/h, for the isotope's tabulated quadrupole moment Q (Stone, IAEA, INDC(NDS)-0833, 2021). A site's number counts its element's sites in the structure's order.", "Spin–orbit coupling is left out, which can move the gradients at and beside Hg. In our tests it moved some heavy elements' by next to nothing, and Bi's in Bi₂Se₃ by over half.", "We haven't compared a gradient at Hg with measurement, so the known error doesn't cover it."], "caution": "The crystal's structure or ground state is in some doubt; see the notes after the results.", "structure": {"cell": {"a": 7.36, "b": 6.37, "c": 5.66}, "sites": [["Hg", "2a", 0, 0.1674, 0], ["Cd", "2a", 0, 0.835, 0.4926], ["Cd", "4b", 0.2489, 0.3326, 0.4929], ["O", "2a", 0, 0.1661, 0.589], ["O", "2a", 0, 0.8243, 0.1002], ["O", "4b", 0.2434, 0.6626, 0.6007]], "relaxed_in": "r²SCAN", "starting_structure": "a calculated one from the Alexandria database"}, "values": {"sites": {"Hg": {"Vzz_1e21_V_per_m2": 9.99, "asymmetry": 0.11, "Vzz_axis": "along c (towards a neighbouring O)", "isotope": "201Hg", "quadrupole_coupling_size_MHz": 93.5, "highest_NQR_line_MHz": 46.8}, "Cd1": {"Vzz_1e21_V_per_m2": 3.37, "asymmetry": 0.73}, "Cd2": {"Vzz_1e21_V_per_m2": 3.29, "asymmetry": 0.38}, "O1": {"Vzz_1e21_V_per_m2": 0.31, "asymmetry": 0.12, "isotope": "17O", "quadrupole_coupling_size_MHz": 0.192, "highest_NQR_line_MHz": 0.058}, "O2": {"Vzz_1e21_V_per_m2": 2.84, "asymmetry": 0.65, "isotope": "17O", "quadrupole_coupling_size_MHz": 1.76, "highest_NQR_line_MHz": 0.493}, "O3": {"Vzz_1e21_V_per_m2": 3.0, "asymmetry": 0.53, "isotope": "17O", "quadrupole_coupling_size_MHz": 1.86, "highest_NQR_line_MHz": 0.531}}}, "ground_state": {"method": "r²SCAN", "program": "dft", "energy_above_hull_meV_per_atom": 113, "magnetic_order": "none"}, "notes_on_the_results": {"notes": ["Among the atoms of Hg, Vzz lies along 2 different directions.", "At Cd1, Cd2, O1, O2 and O3, a coarser mesh of k-points may change the gradient by up to a quarter, or by 0.04 × 10²¹ V/m² where it is small.", "The remaining notes are on the crystal's structure and ground state.", "The ground state's bands, in r²SCAN, touch or overlap only slightly, and that functional can close a real gap."]}, "run_times": {"this_property": ["r²SCAN single point with electric field gradients (16 atoms, 672 k-points): 3.2 min on 4 vCPUs (Intel Xeon).", "r²SCAN single point with electric field gradients on a coarser k-mesh as a check (16 atoms, 336 k-points): 41 s on 4 vCPUs (Intel Xeon).", "Together these used 16 vCPU-minutes."]}}